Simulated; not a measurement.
{"formula": "Rh", "space_group": "Fm-3m", "property": "dilute substitutional solute", "of": {"solute": "Hf"}, "method": {"name": "r²SCAN supercell, relaxed in a fixed cell and corrected for its strain", "program": "dft", "known_error": "In pure non-magnetic metals, plain r²SCAN missed 22 measured heats of solution by 0.13 eV on average and up to 0.5, 32 changes of volume by 0.6 Å³ and up to 3.8, with transition metals' the worst, and 18 bindings with a vacancy by 0.07 eV and up to 0.2, and all three heats at saturation were 0.3 to 0.7 eV too high."}, "notes": ["One atom of Hf took the place of one of Rh in a supercell of 48 atoms that repeats every 9.3 Å, and the atoms were relaxed in the fixed cell.", "No site between the atoms was calculated. Each relaxation kept its starting symmetry, so a lower form with less would have been missed. Zero-point motion and the entropy of vibrations are left out."], "structure": {"cell": {"a": 3.8}, "sites": [["Rh", "4a", 0, 0, 0]], "relaxed_in": "r²SCAN", "starting_structure": "a measured one from the Crystallography Open Database"}, "values": {"replaces": "Rh", "heat_of_solution_from_its_element_eV": -2.6, "heat_of_solution_at_saturation_eV": 0.52, "change_of_volume_Å3_per_solute_atom": 5.6, "strongest_binding_with_a_neighbouring_vacancy_eV": -0.01}, "ground_state": {"method": "r²SCAN", "program": "dft", "energy_above_hull_meV_per_atom": 0, "magnetic_order": "none"}, "notes_on_the_results": {"notes": ["Its heat of solution is −2.60 eV, counted from hcp Hf (space group P6_3/mmc), so dissolving it gives off heat. At saturation the heat is 0.52 eV, with a chemical potential, counted from the element at 0 K, of −3.12 eV for Hf, in equilibrium with solid HfRh₃ from the Materials Project. The higher that is, the less dissolves.", "Relaxing moves the nearest atoms: 12 Rh by 0.02 Å outwards on average. By the cell's stress and the host's bulk modulus, each atom of Hf would swell the crystal by 5.6 Å³, or 41% of a mean atom's volume. For the fixed cell's strain, 0.03 eV has been taken off its energy there. No moment was put on the solute.", "Its binding energy with a vacancy of Rh at 2.69 Å is −0.01 eV, which is too little to tell from none. There the Hf moves 0.15 Å towards the empty site. That is counted from the solute and the vacancy in cells of their own, with every cell corrected for its strain."]}, "run_times": {"this_property": ["Choice of a supercell: 4 s on 16 vCPUs (AMD EPYC).", "r²SCAN single point, 3 runs (1 atom, 12,096 k-points): 37 to 44 s each on 4 vCPUs (AMD EPYC), summing to 2.0 min.", "r²SCAN single point, 6 runs: from 51 s (48 atoms, 3×3×3 k-mesh, spin-polarised) to 5.2 min (47 atoms, 252 k-points) on 16 vCPUs (AMD EPYC), summing to 15 min.", "r²SCAN relaxation in a fixed cell, 6 runs (3×3×3 k-mesh): from 27 s (48 atoms, 4 steps) to 2.1 min (47 atoms, 5 steps) on 16 vCPUs (AMD EPYC), summing to 5.2 min.", "Together these used 5.5 vCPU-hours.", "Its runs, timed or not, include those on the perfect crystal, but not any shared ones behind its elements' energies and its competing phases."]}}